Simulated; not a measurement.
{"title": "Ligand swap with a co-reactant, on α-cristobalite SiO₂(101) with 4.9 single silanols per nm²: first MoCl₅ binds at O–H and loses Cl as HCl; and in this step Si₂H₆ swaps H for the grafted group's Cl", "sort": "ligand swap with a co-reactant", "process": "Steps of this sort occur in a co-reactant's half-cycle of atomic layer deposition. These molecules and this surface are one of many combinations that were calculated for comparison, and need not be a working process.", "equation": "O–MoCl₄* + Si₂H₆ → O–MoHCl₃* + SiH₂(SiH₃)Cl", "notation": "A star marks what is bound to the surface. The atoms before a grafted atom count the surface's hydrogens that its ligands have taken, and it may be bonded to more. SiH₃ is silyl.", "surface": "α-cristobalite SiO₂(101) with 4.9 single silanols per nm², carrying the product of O–H* + MoCl₅ → O–MoCl₄* + HCl. Its Mo atom is bonded to one O of the face's own", "molecules": ["MoCl₅, molybdenum pentachloride", "Si₂H₆, disilane"], "series": [{"series": "on α-cristobalite SiO₂(101) with 4.9 single silanols per nm²: first MCl₅ binds at O–H and loses Cl as HCl; and in this step Si₂H₆ swaps H for the grafted group's Cl", "what_changes": "the central atom M", "here": "Mo"}, {"series": "on α-cristobalite SiO₂(101) with 4.9 single silanols per nm²: first a precursor of Mo binds at O–H and loses Cl as HCl; and in this step Si₂H₆ swaps H for the grafted group's Cl", "what_changes": "the rest of the precursor", "here": "MoCl₅"}, {"series": "on α-cristobalite SiO₂(101) with 4.9 single silanols per nm²: first MoCl₅ binds at O–H and loses Cl as HCl; and in this step a molecule swaps H for the grafted group's Cl", "what_changes": "the molecule", "here": "Si₂H₆"}], "method": {"slab": "The slab was cut from the bulk crystal, with two sheets of tetrahedra. Its lowest layers are held at the bulk's places, and their cut bonds are capped with H. Its top was annealed with the learned potential PET-MAD-S 1.6, and r²SCAN+rVV10 then chose among several forms. The cell has r²SCAN+rVV10's own lattice constants. For this record DFT relaxed all but the 40 held atoms of the slab's 116 (MoSi₃₂H₁₅O₆₄Cl₄), in a periodic cell of 12.86 by 12.86 Å at 99° (1.63 nm²) that is 27.5 Å high.", "dft": "Plane-wave PAW DFT in our DFT code, with a cutoff of 540 eV (around which the plane waves fade out), the Γ point alone, Gaussian smearing of 0.01 eV and a dipole correction. Each gas is one molecule in a box, at the same cutoff. Structures were converged on r²SCAN+rVV10's own forces, to 0.03 eV/Å unless a doubt says otherwise, by our optimiser, in which a learned potential only chooses the next point. Each energy is then a single point with a search for lower electronic states, magnetic ones included. The values in HSE06-D3(BJ), rev-vdW-DF2 and RPBE are such single points on r²SCAN+rVV10's structures, and not those methods' own minima or saddles. RPBE has no dispersion term, so can put a state that dispersion binds, as it does a large adsorbed molecule, far too high. The values on a finer k-mesh are single points on the same structures. VASP 6.6.1 repeated r²SCAN+rVV10's single points, with its own PAW datasets and a cutoff of 600 eV.", "search": "Paths were searched with the potential PET-MAD (PET-MAD-S 1.6, learned from r²SCAN without spin), with D3(BJ) added. From 4 choices of reacting atoms it relaxed 287 poses with the bonds half made, tried to climb from 38 of them to saddles, and drove the bonds from 20 other starts, and found 29 paths, repeats included. A second learned potential made 173 further searches for saddles and relaxed 200 poses of the adsorbed gas. The path that is given began as the second potential's proposal. 8 of the lowest paths were then tried in DFT. The record gives one that runs downhill from the gas if there is one, and otherwise the lowest, preferring those without side reactions. Each saddle has a negative curvature in DFT, and was followed down on both sides. A lower path, or another reaction altogether, may exist. Any barrier between the gas and the path's start wasn't searched for in DFT.", "clusters": "A value “on a cluster” is the slab's in HSE06-D3(BJ), plus the named method's less HSE06-D3(BJ)'s on H7Cl4MoOSi2, which is cut from each structure around the reacting atoms, with H on its 1 cut bonds. A gas is its own cluster. Those runs are our DFT code's, all-electron and scalar-relativistic, with the functionals in x2c-TZVPPall with added diffuse functions, and with no counterpoise correction. CCSD(T) is on restricted Hartree–Fock orbitals, with a frozen core and frozen natural orbitals, in x2c-TZVPPall, and MP2 adds the step to x2c-QZVPPall with diffuse functions, without extrapolating. Whatever the cluster leaves out, such as most of a molecule's binding by dispersion, stays the hybrid's. As a test of the cut, the change from r²SCAN+rVV10 to HSE06-D3(BJ) in the barrier differs by 0.03 eV between cluster and slab, or 5% of that value.", "zero_point_terms": "They are harmonic, from the vibrations of 14 atoms at and around the reacting bonds, with all the others held. Each is for r²SCAN+rVV10's own states, and needn't suit a method whose value is between others.", "warnings": "The optimiser's points go through the program's interface for dynamics, which can warn of a trajectory's energy whenever the search jumps to an unrelated structure. A real change of electronic state at a given structure shows against its single point, and is then listed as a doubt."}, "known_errors": ["This sort of step hasn't been checked against measurements. Where 17 of our saddles' energies from the gas were set against experiments, mostly for small molecules on silicon and metals, r²SCAN+rVV10 was off by 0.38 eV on average (70% of their mean size), and too low in 16. On the same structures the error was 0.30 eV (55%) in rev-vdW-DF2, 0.28 eV (51%) in RPBE.", "In 97 random steps of this kind, searched with one potential, a second search with twice the tries found a path more than 0.1 eV lower, or one with no barrier, in 16, where barriers averaged 0.9 eV. Three slower ones hadn't ended, and neither search can find a mechanism that wasn't among its routes.", "On our structures, mostly of non-metals, VASP's single points repeated 133 of r²SCAN+rVV10's barriers to 0.008 eV on average (1% of their mean size), and 159 reaction energies to 0.012 eV (1%). A finer k-mesh moved such values by under 0.01 eV on average (under 1%), and by 0.17 eV at most.", "Energies are electronic ones, extrapolated to no smearing, with no zero-point, thermal or entropy terms and no spin–orbit coupling. They hold for this slab and coverage, and the slab's size wasn't varied for this case."], "reacting_bonds": {"site_and_mechanism": "through a ring of four atoms", "bonds_to_form": ["Mo112–H118", "Si117–Cl114"], "bonds_to_break": ["H118–Si117"], "bonds_free_to_break_or_stay": ["Mo112–Cl114"]}, "outcome": "One saddle was found on the path.", "values": [{"quantity": "barrier", "definition": "The energy of the saddle less that of the adsorbed complex. The path itself starts 0.10 eV above the latter, and no barrier between those two was calculated.", "eV": {"r²SCAN+rVV10": 0.65, "CCSD(T) on a cluster": 0.7, "HSE06-D3(BJ)": 0.66, "rev-vdW-DF2": 0.68, "RPBE": 0.82, "ωB97M-V on a cluster": 0.72, "r²SCAN+rVV10 on a finer k-mesh": 0.65, "r²SCAN+rVV10 in VASP": 0.66}, "agreement": "The slab's 3 methods with dispersion span 0.03 eV, or 5% of r²SCAN+rVV10's value.", "zero_point_term_to_add_eV": {"r²SCAN+rVV10": 0.02}}, {"quantity": "saddle's energy from the gas", "definition": "The energy of the saddle less that of the reactants apart. It's negative where the saddle lies below the gas's level.", "eV": {"r²SCAN+rVV10": 0.33, "CCSD(T) on a cluster": 0.32, "HSE06-D3(BJ)": 0.24, "rev-vdW-DF2": 0.38, "RPBE": 1.04, "ωB97M-V on a cluster": 0.32, "r²SCAN+rVV10 on a finer k-mesh": 0.33, "r²SCAN+rVV10 in VASP": 0.33}, "agreement": "The slab's 3 methods with dispersion agree on the sign, and span 0.14 eV, or 42% of r²SCAN+rVV10's value. RPBE, without dispersion, has the same sign as r²SCAN+rVV10.", "zero_point_term_to_add_eV": {"r²SCAN+rVV10": 0.05}}, {"quantity": "reverse barrier", "definition": "The energy of the saddle less that of the path's end.", "eV": {"r²SCAN+rVV10": 0.83, "CCSD(T) on a cluster": 1.05, "HSE06-D3(BJ)": 0.93, "rev-vdW-DF2": 0.75, "RPBE": 0.64, "ωB97M-V on a cluster": 1.12, "r²SCAN+rVV10 on a finer k-mesh": 0.83, "r²SCAN+rVV10 in VASP": 0.84}, "agreement": "The slab's 3 methods with dispersion span 0.18 eV, or 22% of r²SCAN+rVV10's value.", "zero_point_term_to_add_eV": {"r²SCAN+rVV10": -0.04}}, {"quantity": "largest rise", "definition": "Each method's own largest rise from one state to a later one, between the reactants and the products, among the states that it calculated. In r²SCAN+rVV10 it's from the path's end to the products apart.", "eV": {"r²SCAN+rVV10": 0.65, "CCSD(T) on a cluster": 0.7, "HSE06-D3(BJ)": 0.7, "rev-vdW-DF2": 0.68, "RPBE": 1.04, "ωB97M-V on a cluster": 0.72, "r²SCAN+rVV10 on a finer k-mesh": 0.65, "r²SCAN+rVV10 in VASP": 0.66}, "agreement": "The slab's 3 methods with dispersion span 0.05 eV, or 8% of r²SCAN+rVV10's value.", "zero_point_term_to_add_eV": {"r²SCAN+rVV10": -0.06}}, {"quantity": "adsorption energy", "definition": "The energy of the adsorbed complex less that of the reactants apart. It's negative where the gas binds, before it reacts. Only places near the reacting sites were searched.", "eV": {"r²SCAN+rVV10": -0.32, "CCSD(T) on a cluster": -0.39, "HSE06-D3(BJ)": -0.42, "rev-vdW-DF2": -0.3, "RPBE": 0.22, "ωB97M-V on a cluster": -0.39, "r²SCAN+rVV10 on a finer k-mesh": -0.32, "r²SCAN+rVV10 in VASP": -0.33}, "agreement": "The slab's 3 methods with dispersion agree on the sign, and span 0.12 eV, or 38% of r²SCAN+rVV10's value. RPBE, without dispersion, has the opposite sign to r²SCAN+rVV10.", "zero_point_term_to_add_eV": {"r²SCAN+rVV10": 0.03}}, {"quantity": "reaction energy", "definition": "The energy of the products apart less that of the reactants apart. It's negative where the step releases energy. The surface after was relaxed from this path's end, and may not be in its lowest form.", "eV": {"r²SCAN+rVV10": 0.15, "CCSD(T) on a cluster": -0.05, "HSE06-D3(BJ)": 0.01, "rev-vdW-DF2": 0.2, "RPBE": -0.03, "ωB97M-V on a cluster": -0.12, "r²SCAN+rVV10 on a finer k-mesh": 0.15, "r²SCAN+rVV10 in VASP": 0.15}, "agreement": "The slab's 3 methods with dispersion agree on the sign, and span 0.19 eV, or 127% of r²SCAN+rVV10's value. CCSD(T) on a cluster has the opposite sign to r²SCAN+rVV10. ωB97M-V on a cluster has the opposite sign to r²SCAN+rVV10.", "zero_point_term_to_add_eV": {"r²SCAN+rVV10": 0.02}}, {"quantity": "reaction energy before anything leaves", "definition": "The energy of the path's end less that of the reactants apart.", "eV": {"r²SCAN+rVV10": -0.5, "CCSD(T) on a cluster": -0.74, "HSE06-D3(BJ)": -0.69, "rev-vdW-DF2": -0.37, "RPBE": 0.41, "ωB97M-V on a cluster": -0.79, "r²SCAN+rVV10 on a finer k-mesh": -0.5, "r²SCAN+rVV10 in VASP": -0.5}, "agreement": "The slab's 3 methods with dispersion agree on the sign, and span 0.32 eV, or 64% of r²SCAN+rVV10's value. RPBE, without dispersion, has the opposite sign to r²SCAN+rVV10.", "zero_point_term_to_add_eV": {"r²SCAN+rVV10": 0.08}}, {"quantity": "desorption energy of what leaves", "definition": "The energy of the products apart less that of the path's end. It includes the surface's relaxation afterwards, and no barrier to it was searched for.", "eV": {"r²SCAN+rVV10": 0.65, "CCSD(T) on a cluster": 0.69, "HSE06-D3(BJ)": 0.7, "rev-vdW-DF2": 0.57, "RPBE": -0.44, "ωB97M-V on a cluster": 0.67, "r²SCAN+rVV10 on a finer k-mesh": 0.65, "r²SCAN+rVV10 in VASP": 0.66}, "agreement": "The slab's 3 methods with dispersion agree on the sign, and span 0.13 eV, or 20% of r²SCAN+rVV10's value. RPBE, without dispersion, has the opposite sign to r²SCAN+rVV10.", "zero_point_term_to_add_eV": {"r²SCAN+rVV10": -0.06}}], "rate_constants": {"about": "log₁₀ of rates in s⁻¹ over one saddle at one site, by harmonic transition-state theory. Each takes its method's energies, and r²SCAN+rVV10's quantum vibrations of the atoms that the zero-point terms cover, with those under 50 cm⁻¹ raised to that. The spread is that of the methods with dispersion. It isn't the whole error, since tunnelling, other paths, anharmonic motion and the other atoms' entropy are left out. None is given where a barrier is too low for the theory, or from a molecule that the method binds by under 3kT. They haven't been checked against measurements, and aren't rates of growth or etching.", "tables": [{"of": "From the gas over the saddle. It's for a free site and an ideal gas at 1 Torr, and holds while adsorbed molecules mostly desorb again. None is given where they would mostly fill the site.", "rates": [{"celsius": 100, "log10_per_second": {"r²SCAN+rVV10": -4.1, "CCSD(T) on a cluster": -3.9, "HSE06-D3(BJ)": -3.0, "rev-vdW-DF2": -4.7, "RPBE": -13.8, "ωB97M-V on a cluster": -4.0}, "spread_in_decades": 1.7}, {"celsius": 200, "log10_per_second": {"r²SCAN+rVV10": -2.9, "CCSD(T) on a cluster": -2.8, "HSE06-D3(BJ)": -2.1, "rev-vdW-DF2": -3.5, "RPBE": -10.6, "ωB97M-V on a cluster": -2.9}, "spread_in_decades": 1.4}, {"celsius": 300, "log10_per_second": {"r²SCAN+rVV10": -2.2, "CCSD(T) on a cluster": -2.1, "HSE06-D3(BJ)": -1.5, "rev-vdW-DF2": -2.6, "RPBE": -8.5, "ωB97M-V on a cluster": -2.1}, "spread_in_decades": 1.1}, {"celsius": 400, "log10_per_second": {"r²SCAN+rVV10": -1.6, "CCSD(T) on a cluster": -1.5, "HSE06-D3(BJ)": -1.0, "rev-vdW-DF2": -2.0, "RPBE": -7.0, "ωB97M-V on a cluster": -1.6}, "spread_in_decades": 1.0}]}, {"of": "From the adsorbed complex over the saddle. The molecule can desorb instead, so this doesn't rank gases by how readily they react.", "rates": [{"celsius": 100, "log10_per_second": {"r²SCAN+rVV10": 2.5, "CCSD(T) on a cluster": 1.7, "HSE06-D3(BJ)": 2.2, "rev-vdW-DF2": 2.1, "RPBE": null, "ωB97M-V on a cluster": 1.5}, "spread_in_decades": 1.0}, {"celsius": 200, "log10_per_second": {"r²SCAN+rVV10": 4.3, "CCSD(T) on a cluster": 3.7, "HSE06-D3(BJ)": 4.1, "rev-vdW-DF2": 4.0, "RPBE": null, "ωB97M-V on a cluster": 3.5}, "spread_in_decades": 0.8}, {"celsius": 300, "log10_per_second": {"r²SCAN+rVV10": 5.5, "CCSD(T) on a cluster": 5.0, "HSE06-D3(BJ)": 5.3, "rev-vdW-DF2": 5.2, "RPBE": null, "ωB97M-V on a cluster": 4.9}, "spread_in_decades": 0.6}, {"celsius": 400, "log10_per_second": {"r²SCAN+rVV10": 6.3, "CCSD(T) on a cluster": 5.9, "HSE06-D3(BJ)": 6.2, "rev-vdW-DF2": 6.1, "RPBE": null, "ωB97M-V on a cluster": 5.8}, "spread_in_decades": 0.5}]}, {"of": "Backwards from the path's end over the saddle. The molecule can desorb instead, so this doesn't rank gases by how readily they react.", "rates": [{"celsius": 100, "log10_per_second": {"r²SCAN+rVV10": 1.9, "CCSD(T) on a cluster": -1.1, "HSE06-D3(BJ)": 0.5, "rev-vdW-DF2": 3.0, "RPBE": null, "ωB97M-V on a cluster": -1.9}, "spread_in_decades": 4.9}, {"celsius": 200, "log10_per_second": {"r²SCAN+rVV10": 4.2, "CCSD(T) on a cluster": 1.9, "HSE06-D3(BJ)": 3.1, "rev-vdW-DF2": 5.1, "RPBE": null, "ωB97M-V on a cluster": 1.2}, "spread_in_decades": 3.9}, {"celsius": 300, "log10_per_second": {"r²SCAN+rVV10": 5.7, "CCSD(T) on a cluster": 3.8, "HSE06-D3(BJ)": 4.8, "rev-vdW-DF2": 6.5, "RPBE": null, "ωB97M-V on a cluster": 3.2}, "spread_in_decades": 3.3}, {"celsius": 400, "log10_per_second": {"r²SCAN+rVV10": 6.8, "CCSD(T) on a cluster": 5.1, "HSE06-D3(BJ)": 6.0, "rev-vdW-DF2": 7.4, "RPBE": null, "ωB97M-V on a cluster": 4.6}, "spread_in_decades": 2.8}]}]}, "notes": ["A separate search over sites and conformers found no product of this equation alone that lies more than 0.05 eV below this path's.", "HSE06-D3(BJ)'s values, and those on a cluster that build on them, are less sure, since the program warned of the saddle (dispersion reference change)."], "states": {"about": "All of these are r²SCAN+rVV10's, unless a key names another method. An atom's number is its place in the cell, and a bonded neighbour is any atom within about 1.3 times the sum of the covalent radii, which at a saddle can be a mere contact. Energies count from the surface before the step, with any arriving gas far away. An imaginary wavenumber is from DFT's curvature along a direction that the optimiser's model gave, so its size is a lower limit. Stiff vibrations are the harmonic ones above 1300 cm⁻¹, of the atoms around the reacting bonds alone. Bader's charges are left out where their basins were doubtful, and on a slab with covalent bonds between like atoms, where their signs can mislead. Löwdin's are on another scale, and are too positive by the electrons that their orbitals miss, as their mean shows. Atoms' moments are Hirshfeld's. A slab's gap and edges are those of the whole thin slab at its k-points, surface states and underside included, so they aren't the material's own. Where a molecule has no bound empty level, its LUMO is a state of its box. The dipole is the whole cell's, and is positive where its positive end is on top.", "in_order": [{"state": "the surface before the step", "is": "a minimum", "lengths_Å": {"Mo112–Cl114": 2.29}, "bonded_neighbours_Å": {"Mo112": "O98 1.79, Cl115 2.25, Cl116 2.25, Cl114 2.29, Cl113 2.39", "Cl114": "Mo112 2.29"}, "bader_charges_e": {"Mo112": 2.23, "Cl114": -0.43}, "loewdin_charges_e": {"Mo112": 1.35, "Cl114": -0.22, "mean of all atoms": 0.07}, "moments_muB": {"cell": 1.0, "Mo112": 0.78}, "gap_eV": {"r²SCAN+rVV10": 0.9, "HSE06-D3(BJ)": 2.12}, "band_edges_from_the_vacuum_eV": {"r²SCAN+rVV10": {"highest_filled": -6.77, "lowest_empty": -5.87}, "HSE06-D3(BJ)": {"highest_filled": -7.68, "lowest_empty": -5.55}}, "dipole_e_Å": -0.21}, {"state": "the arriving gas", "is": "a molecule of Si₂H₆", "lengths_Å": {"H118–Si117": 1.48}, "stiff_vibrations_per_cm": [2208, 2215, 2216, 2217, 2226, 2226], "bonded_neighbours_Å": {"Si117": "H118 1.48, H120 1.48, H119 1.48, Si121 2.33", "H118": "Si117 1.48"}, "loewdin_charges_e": {"Si117": 0.4, "H118": -0.07, "mean of all atoms": 0.05}, "homo_lumo_gap_eV": {"r²SCAN+rVV10": 7.19, "HSE06-D3(BJ)": 7.47}}, {"state": "the adsorbed complex", "is": "a minimum off the path, the lowest that was found with the gas whole, which may lie at another site", "energy_eV": -0.32, "lengths_Å": {"H118–Si117": 1.49, "Si117–Cl114": 3.76, "Si121–Cl116": 3.83}, "stiff_vibrations_per_cm": [2196, 2203, 2211, 2215, 2233, 2244], "bonded_neighbours_Å": {"Cl114": "Mo112 2.29", "Cl116": "Mo112 2.25", "Si117": "H120 1.48, H118 1.49, H119 1.49, Si121 2.34", "H118": "Si117 1.49", "Si121": "H122 1.48, H124 1.49, H123 1.49, Si117 2.34"}, "loewdin_charges_e": {"Cl114": -0.22, "Cl116": -0.19, "Si117": 0.39, "H118": -0.07, "Si121": 0.37, "mean of all atoms": 0.06}, "moments_muB": {"cell": 1.0, "Mo112": 0.78}, "gap_eV": {"r²SCAN+rVV10": 0.9, "HSE06-D3(BJ)": 2.1}, "dipole_e_Å": -0.27}, {"state": "the path's start", "is": "a minimum", "energy_eV": -0.22, "lengths_Å": {"Mo112–H118": 2.12, "Si117–Cl114": 3.55, "H118–Si117": 1.51, "Mo112–Cl114": 2.29}}, {"state": "the saddle", "is": "a saddle", "energy_eV": 0.33, "lengths_Å": {"Mo112–H118": 1.78, "Si117–Cl114": 2.44, "H118–Si117": 1.67, "Mo112–Cl114": 2.54}, "angles_deg": {"Si117–H118–Mo112": 136, "Cl114–Mo112–H118": 67, "H118–Si117–Cl114": 70, "Mo112–Cl114–Si117": 80}, "imaginary_wavenumber_per_cm": 137, "stiff_vibrations_per_cm": [1784, 2106, 2211, 2241, 2245, 2254], "bonded_neighbours_Å": {"Mo112": "H118 1.78, O98 1.81, Cl116 2.29, Cl115 2.30, Cl113 2.34, Cl114 2.54", "Cl114": "Si117 2.44, Mo112 2.54", "Si117": "H120 1.48, H119 1.50, H118 1.67, Si121 2.34, Cl114 2.44", "H118": "Si117 1.67, Mo112 1.78"}, "loewdin_charges_e": {"Mo112": 1.29, "Cl114": -0.28, "Si117": 0.57, "H118": -0.13, "mean of all atoms": 0.06}, "moments_muB": {"cell": 1.0, "Mo112": 0.81}, "gap_eV": {"r²SCAN+rVV10": 1.36, "HSE06-D3(BJ)": 2.55}, "dipole_e_Å": 0.07}, {"state": "the path's end", "is": "a minimum", "energy_eV": -0.5, "lengths_Å": {"Mo112–H118": 1.66, "Si117–Cl114": 2.13, "H118–Si117": 2.9, "Mo112–Cl114": 2.8}, "stiff_vibrations_per_cm": [2008, 2215, 2221, 2228, 2253, 2255], "bonded_neighbours_Å": {"Mo112": "H118 1.66, O98 1.83, Cl115 2.29, Cl116 2.30, Cl113 2.31, Cl114 2.80", "Cl114": "Si117 2.13, Mo112 2.80", "Si117": "H120 1.48, H119 1.48, Cl114 2.13, Si121 2.35", "H118": "Mo112 1.66"}, "loewdin_charges_e": {"Mo112": 1.23, "Cl114": -0.18, "Si117": 0.61, "H118": -0.08, "mean of all atoms": 0.06}, "moments_muB": {"cell": 1.0, "Mo112": 0.81}, "gap_eV": {"r²SCAN+rVV10": 1.54, "HSE06-D3(BJ)": 2.77}, "dipole_e_Å": 0.02}, {"state": "the surface after the step", "is": "a minimum", "lengths_Å": {"Mo112–H118": 1.66}, "stiff_vibrations_per_cm": [2008], "bonded_neighbours_Å": {"Mo112": "H118 1.66, O98 1.79, Cl115 2.28, Cl116 2.28, Cl113 2.32", "H118": "Mo112 1.66"}, "bader_charges_e": {"Mo112": 2.07, "H118": -0.18}, "loewdin_charges_e": {"Mo112": 1.26, "H118": -0.06, "mean of all atoms": 0.07}, "moments_muB": {"cell": 1.0, "Mo112": 0.8}, "gap_eV": {"r²SCAN+rVV10": 1.53, "HSE06-D3(BJ)": 2.77}, "band_edges_from_the_vacuum_eV": {"r²SCAN+rVV10": {"highest_filled": -6.46, "lowest_empty": -4.94}, "HSE06-D3(BJ)": {"highest_filled": -7.33, "lowest_empty": -4.56}}, "dipole_e_Å": -0.22}, {"state": "the leaving gas", "is": "a molecule of Si₂H₅Cl", "lengths_Å": {"Si117–Cl114": 2.06}, "stiff_vibrations_per_cm": [2210, 2220, 2224, 2225, 2235], "bonded_neighbours_Å": {"Cl114": "Si117 2.06", "Si117": "H120 1.48, H119 1.48, Cl114 2.06, Si121 2.33"}, "loewdin_charges_e": {"Cl114": -0.26, "Si117": 0.64, "mean of all atoms": 0.06}, "homo_lumo_gap_eV": {"r²SCAN+rVV10": 6.08, "HSE06-D3(BJ)": 6.72}}]}, "structures": {"about": "Positions in Å of the reacting groups and the atoms that hold them, with the vacuum along +z. The slab is periodic in its plane, so two bonded atoms may be printed a cell apart. The minima and saddles are r²SCAN+rVV10's.", "the path's start": "O98 1.25 11.17 13.78; Mo112 1.12 10.98 15.54; Cl113 2.63 12.66 16.23; Cl114 -0.40 9.27 15.64; Cl115 2.78 9.45 15.98; Cl116 -0.58 12.44 16.10; Si117 0.59 10.17 18.93; H118 1.03 10.85 17.66; H119 0.96 11.15 19.97; H120 1.44 8.96 19.04; Si121 -1.71 9.70 18.91; H122 -2.14 9.68 20.33; H123 -1.96 8.38 18.30; H124 -2.44 10.77 18.19", "the saddle": "O98 1.32 11.16 13.82; Mo112 1.24 11.04 15.62; Cl113 2.67 12.82 16.13; Cl114 -0.25 9.10 14.96; Cl115 2.93 9.64 16.28; Cl116 -0.50 12.36 16.30; Si117 0.00 8.65 17.35; H118 0.50 10.21 17.02; H119 0.71 8.99 18.63; H120 0.62 7.37 16.95; Si121 -2.32 8.71 17.61; H122 -2.65 8.48 19.04; H123 -2.90 7.63 16.77; H124 -2.83 10.03 17.18", "the path's end": "O98 1.28 11.15 13.84; Mo112 1.31 11.17 15.67; Cl113 2.77 12.89 16.17; Cl114 -0.50 9.13 15.04; Cl115 2.92 9.65 16.24; Cl116 -0.47 12.46 16.35; Si117 -1.93 8.97 16.61; H118 0.63 10.29 16.91; H119 -1.11 9.06 17.84; H120 -2.43 7.58 16.46; Si121 -3.59 10.63 16.50; H122 -3.35 11.60 17.59; H123 -4.90 9.97 16.72; H124 -3.56 11.32 15.19"}, "run_times": ["search for the lowest product with the learned potential PET-MAD and D3(BJ), 2 runs (118 to 124 atoms): 462 to 513 s each on 16 vCPUs (AMD EPYC).", "first guesses at the step's saddles with the learned potential PET-MAD and D3(BJ), 2 runs (118 to 124 atoms): 398 to 425 s each on 16 vCPUs (AMD EPYC).", "relaxations with a learned potential, and not DFT, 3 runs (116 to 124 atoms): 13 to 39 s each on one shared H100.", "checks of the proposed structures with the learned potential PET-MAD and D3(BJ), 3 runs (118 to 124 atoms): 42 to 596 s each on 8 vCPUs (AMD EPYC).", "r²SCAN+rVV10 relaxation in our DFT code, with the learned potential PET-MAD choosing the steps, 15 runs (112 to 124 atoms): 25 to 327 s each on 16 vCPUs (AMD EPYC).", "r²SCAN+rVV10 single point in our DFT code, with a search for lower electronic states, 19 runs (112 to 124 atoms): 40 to 264 s each on 16 vCPUs (AMD EPYC).", "r²SCAN+rVV10 relaxation of a molecule in our DFT code, with the learned potential PET-MAD choosing the steps, 3 runs (6 to 8 atoms): 20 to 64 s each on 8 vCPUs (AMD EPYC, Intel Xeon).", "r²SCAN+rVV10 single point of a molecule in our DFT code, with a search for lower electronic states, 5 runs (6 to 8 atoms): 42 to 57 s each on 8 vCPUs (AMD EPYC, Intel Xeon).", "search for the step's paths with the learned potential PET-MAD and D3(BJ) (124 atoms): 3,289 s on 16 vCPUs (Intel Xeon).", "searches for saddles and their ends with a learned potential, and not DFT, 3 runs (124 atoms): 9 to 59 s each on one shared H100.", "r²SCAN+rVV10 search for saddles and their ends in our DFT code, with the learned potential PET-MAD choosing the steps (124 atoms): 3,145 s on 16 vCPUs (AMD EPYC).", "rev-vdW-DF2 single point of a molecule in our DFT code, with a search for lower electronic states, 2 runs (8 atoms): 33 to 34 s each on 8 vCPUs (AMD EPYC, Intel Xeon).", "RPBE single point of a molecule in our DFT code, with a search for lower electronic states, 2 runs (8 atoms): 13 to 18 s each on 8 vCPUs (AMD EPYC, Intel Xeon).", "HSE06-D3(BJ) single point of a molecule in our DFT code, with a search for lower electronic states, 2 runs (8 atoms): 25 to 44 s each on 8 vCPUs (AMD EPYC, Intel Xeon).", "rev-vdW-DF2 single point in our DFT code, with a search for lower electronic states (116 atoms): 110 s on 16 vCPUs (AMD EPYC).", "RPBE single point in our DFT code, with a search for lower electronic states (116 atoms): 99 s on 16 vCPUs (AMD EPYC).", "HSE06-D3(BJ) single point in our DFT code, with a search for lower electronic states (116 atoms): 17 s on one H200.", "rev-vdW-DF2 single points on 4 structures in our DFT code, with a search for lower electronic states (124 atoms): 414 s on 16 vCPUs (AMD EPYC).", "RPBE single points on 4 structures in our DFT code, with a search for lower electronic states (124 atoms): 274 s on 16 vCPUs (AMD EPYC).", "HSE06-D3(BJ) single points on 4 structures in our DFT code, with a search for lower electronic states (124 atoms): 52 s on one H200.", "r²SCAN+rVV10 single points on 4 structures in our DFT code, with a search for lower electronic states (124 atoms): 1,104 s on 16 vCPUs (AMD EPYC).", "r²SCAN+rVV10 force constants by finite differences in our DFT code, 5 runs (116 to 124 atoms): 601 to 1,861 s each on 16 vCPUs (AMD EPYC).", "r²SCAN+rVV10 force constants by finite differences in our DFT code, 2 runs (8 atoms): 181 to 229 s each on 8 vCPUs (AMD EPYC, Intel Xeon).", "single points of a molecule or a capped cluster in HSE06-D3(BJ), ωB97M-V, r²SCAN+rVV10, in a triple-zeta basis, in our DFT code, 7 runs (7 to 15 atoms): 6 to 151 s each on 8 vCPUs (AMD EPYC, Intel Xeon).", "CCSD(T) of a molecule or a capped cluster in a triple-zeta basis, with MP2 in a quadruple-zeta one, in our DFT code, 5 runs (7 to 15 atoms): 138 to 1,338 s each on 16 vCPUs (AMD EPYC, Intel Xeon).", "CCSD(T) of a molecule or a capped cluster in a triple-zeta basis, with MP2 in a quadruple-zeta one, in our DFT code, 2 runs (8 atoms): 12 to 24 s each on 8 vCPUs (AMD EPYC, Intel Xeon)."]}